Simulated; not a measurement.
{"formula": "Ce3HfO7", "space_group": "Cmcm", "property": "plasma frequency and Fermi velocity", "method": {"name": "r²SCAN+U (U = 1 eV on Ce)", "program": "The DFT code and BoltzTraP2 26.3.1", "known_error": "In our tests on 28 metals, its plasma frequencies missed the measured ones by 13% in the median and were mostly too high, most of all in the magnets Fe and FeSn, at 1.7 and 2.6 times the measured."}, "notes": ["BoltzTraP2 interpolated the bands from 298 irreducible k-points. The sums over the Fermi surface are at 300 K, without spin–orbit coupling. The plasma frequency is Drude's, unscreened. All electrons are taken to have one mean free path λ, which isn't calculated. Correlations that make electrons heavier are left out.", "These figures depend on the U, and this method can leave a real Mott insulator metallic.", "These are the figures of the magnetic order that is given, and can change much with that order.", "Where Ce's 4f states lie at the Fermi level, their correlation can make the real velocity and plasma frequency far lower.", "The remaining notes are on the crystal's structure and ground state.", "r²SCAN+U can choose the wrong magnetic order, or give one to a crystal that really has none."], "caution": "Some of these results are doubtful; see the notes after them.", "values": {"plasma_frequency_eV": 0.25, "rms_fermi_velocity_1e5_m_per_s": 0.15, "resistivity_times_mean_free_path_1e-16_ohm_m2": 141, "lowest_plasma_frequency_eV": 0.15, "highest_plasma_frequency_eV": 0.3, "resistivity_times_mean_free_path_along_best_axis_1e-16_ohm_m2": 105, "resistivity_times_mean_free_path_along_worst_axis_1e-16_ohm_m2": 367, "spin_polarisation_of_current_percent": 100}, "structure": {"cell": {"a": 7.692, "b": 10.851, "c": 7.702}, "sites": [["Ce", "4a", 0, 0, 0], ["Ce", "8g", 0.2342, 0.2648, 0.25], ["Hf", "4b", 0, 0.5, 0], ["O", "4c", 0, 0.1382, 0.25], ["O", "4c", 0, 0.427, 0.25], ["O", "4c", 0, 0.8689, 0.25], ["O", "16h", 0.2047, 0.3746, 0.5312]], "relaxed_in": "r²SCAN+U (U = 1 eV on Ce)", "starting_structure": "a calculated one from the Alexandria database"}, "ground_state": {"method": "r²SCAN+U", "program": "dft", "energy_above_hull_meV_per_atom": 7, "magnetic_order": "ferromagnetic", "kind_of_order_is_decided_in_this_method": false}, "notes_on_the_results": {"notes": ["The plasma frequency is 0.30 eV along c, 0.28 along a and 0.15 along b, with a root mean square of 0.25.", "The resistivity times λ is 105 × 10⁻¹⁶ Ω m² along c, 111 along a and 367 along b, with a harmonic mean of 141.", "The mean plasma frequency is 0.25 eV for the majority spin and 0.00 eV for the minority spin, which add in squares. In these sums the two spins have 1.51 and 0.00 states per eV and atom. With one relaxation time, the current's spin polarisation is 100%, in favour of the majority spin.", "A plasma frequency under 0.2 eV may be mostly the k-mesh's noise.", "The remaining notes are on the crystal's structure and ground state.", "The magnetic order is undecided, since the lowest states are too close to rank with confidence.", "The ground state's Fermi level lies less than 0.1 eV below a gap of about 1.1 eV, with 2 holes between them for every 22 atoms.", "The crystal comes out as a metal with its U, which suits insulators: a U favours moments, and an order of charges or orbitals that would open a gap can be missed."]}, "run_times": {"this_property": ["r²SCAN+U single point with band energies, 5 runs (22 atoms, 300 k-points, spin-polarised): from 4.3 min (bands at 124 k-points) to 14 min (bands at 320 k-points) on 16 vCPUs, summing to 37 min.", "BoltzTraP2, band interpolation and Boltzmann transport, 3 runs (22 atoms, 6 bands): from 2 s (298 irreducible k-points) to 3 s (124 irreducible k-points) on 4 vCPUs (AMD EPYC), summing to 8 s.", "Together these used 9.9 vCPU-hours."]}}